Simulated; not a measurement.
{"formula": "AcAsO", "space_group": "Cmcm", "property": "Bader charges", "method": {"name": "r²SCAN, with Bader's analysis of the density", "program": "our DFT code", "known_error": "In our tests on over 100 crystals, our DFT code's and VASP's mean charges of an element differed by 0.01 e in the median, and by about 0.3 e at most, in perchlorates, where our DFT code's match a calculation with all the electrons."}, "notes": ["A Bader charge is not an oxidation state: in a salt it's usually smaller, and in an alloy it also counts how the atoms share the space.", "Our own script averages the atoms' charges, and gives any maximum of the density on a bond between two like atoms of a non-metal or metalloid to those atoms.", "Electrons between the atoms, as in an electride, count as an atom's unless the density has a maximum there.", "The values leave out spin–orbit coupling."], "values": {"mean_charges_e": {"Ac": 2.14, "As": -0.69, "O": -1.45}, "mean_basin_volumes_Å3": {"Ac": 23.1, "As": 29.1, "O": 14.4}}, "structure": {"cell": {"a": 4.307, "b": 14.428, "c": 4.285}, "sites": [["Ac", "4c", 0, 0.1634, 0.25], ["As", "4c", 0, 0.458, 0.25], ["O", "4c", 0, 0.7473, 0.25]], "relaxed_in": "r²SCAN", "starting_structure": "a calculated one from the Alexandria database"}, "ground_state": {"method": "r²SCAN", "program": "our DFT code", "energy_above_hull_meV_per_atom": 0, "magnetic_order": "none"}, "run_times": {"this_property": ["Our DFT code, r²SCAN single point with Bader charges (6 atoms, 672 k-points): 40 s on 4 vCPUs (Intel Xeon)."]}}